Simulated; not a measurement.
{"formula": "ThCl4", "space_group": "I4_1/amd", "property": "point defect", "of": {"defect": "La on Th's site"}, "method": {"name": "HSE06 supercell at one k-point, with the atoms held where r²SCAN+rVV10 left them after a search in PBEsol, and corrected for its size", "program": "VASP 6.6.1, with our DFT code for the band gap and the permittivities, and pydefect 0.10.1 for the correction", "known_error": "Only two deep acceptors' levels were checked, which were 0.06 and 0.13 eV deeper than measured; it binds localised holes less deeply than our study in r²SCAN, by up to 2 eV in the widest gaps."}, "notes": ["Charges from +1 to −1 were calculated, in a supercell of 50 atoms whose images lie 11.3 Å apart. There, at one mean-value k-point, away from Γ, VASP relaxed ten defect structures with PBEsol, and then, with r²SCAN+rVV10, the best at each charge that the defect held. A relaxation stops, often at its first step in the second functional, once it is predicted to gain under 4 meV more in the first or 8 meV in the second, and that gain is counted. One that runs out of steps may have up to 50 meV left. The size correction (after Kumagai and Oba) uses a static permittivity of 6.5 to 11.2 by axis.", "Only the nearest neighbours are listed, so longer bonds may be left out.", "The remaining notes are on the crystal's structure and ground state.", "A real form can lie above another if it is made at high pressure or temperature. DFT can also misrank two forms, as r²SCAN puts rutile above anatase, and hcp Co above bcc.", "The gap of a halide in r²SCAN+rVV10 is typically 25 to 35% too narrow, by our tests.", "With spin–orbit coupling a gap in r²SCAN+rVV10 is usually too narrow, so it needn't be nearer the real one than the gap without."], "caution": "Some of these results are doubtful; see the notes after them.", "structure": {"origin_choice": 2, "cell": {"a": 8.508, "c": 7.46}, "sites": [["Th", "4a", 0, 0.75, 0.125], ["Cl", "16h", 0, 0.0629, 0.2024]], "relaxed_in": "r²SCAN+rVV10", "starting_structure": "a measured one from the Crystallography Open Database"}, "values": {"host_band_gap_eV": 5.32, "stable_charges": [0, -1], "further_charges_may_be_stable": true, "transition_levels": [{"charges": "0/-1", "above_valence_band_eV": null, "below_conduction_band_eV": null}]}, "ground_state": {"method": "r²SCAN+rVV10", "program": "our DFT code", "energy_above_hull_meV_per_atom": 14, "magnetic_order": "none"}, "notes_on_the_results": {"notes": ["VASP then ran HSE06 on two of the defect's structures and on the perfect cell, with the atoms held. Those are the states that were stable in r²SCAN or might become so, with any other spin that lay lowest in PBEsol but that neither of the two could hold, and the hybrid hasn't tested any other charge. The valence-band top is the perfect cell's highest level, moved by r²SCAN's step from its k-point to the true top, and the gap of 5.3 eV is HSE06's by our DFT code. These values leave out spin–orbit coupling, which narrows the ground state's gap by 0.13 eV.", "As the Fermi level rises through the gap, the defect's charge goes from 0 to −1. (0/−1) isn't settled: at a charge of 0, the study in r²SCAN, with self-interaction taken out, traps its hole, and the hybrid binds it less than that study does, and by under 0.6 eV if at all, on a structure from that study. It isn't known whether the defect can turn positive.", "Counting from the valence-band top, the study from r²SCAN+rVV10's energies, in the same gap, has (0/−1) at 1.22 eV. That study's energy at a charge of 0 isn't plain r²SCAN's, whose self-interaction tends to spread a carrier. The trapped hole's energy is taken from its orbital, as calculated in the same structure without that carrier.", "At a charge of −1, it has 8 Cl at 2.79 to 3.00 Å, where Th had 8 Cl at 2.72 to 2.92 Å.", "With self-interaction taken out, the study in r²SCAN traps a hole 1.22 eV from the valence-band top, at a charge of 0. Methods can differ by half an eV or more on such a carrier, even on one structure.", "Where La has a partly filled d or f shell, its levels are less sure, since its structures and spins come from semilocal functionals, and a hybrid too can misplace such a shell. Much of the conduction-band bottom lies on Th, whose 5f levels r²SCAN+rVV10 misplaces, so the defect's levels are less sure than usual.", "These further numbers aren't settled. A state at a charge of 0 isn't counted, since a carrier is bound less than in r²SCAN with its self-interaction taken out. If it is counted, then by HSE06's own states, at 0 and −1, (0/−1) lies 0.59 eV above the valence-band top.", "No starting structure put a second hole into the first one's distortion, so a state with two may lie lower than any here, which would deepen its level or add one.", "HSE06 often makes so wide a gap too narrow, by a few tenths of an eV or, in the widest, by over 2 eV, so levels may lie further from one edge or both than is given, and one just inside the true gap may be missed.", "The remaining notes are on the crystal's structure and ground state.", "The crystal lies 14 meV per atom above another structure of this formula, one from the Materials Project in space group I4_1/a."]}, "run_times": {"this_property": ["Our DFT code, r²SCAN single point, 2 runs (10 atoms): 5 s (32 k-points) and 11 s (144 k-points) on 4 vCPUs (AMD EPYC).", "Our DFT code, r²SCAN single point with band energies, 3 runs (10 atoms, 32 k-points): from 6 s (bands at 17 k-points) to 11 s (bands at 18 k-points) on 4 vCPUs (AMD EPYC), summing to 25 s.", "Our DFT code, HSE06 single point with band energies, 2 runs (10 atoms, 3×3×3 k-mesh): 25 s (bands at 1 k-point) and 33 s (bands at 2 k-points) on 16 vCPUs (AMD EPYC).", "Our DFT code, r²SCAN single point with band energies (10 atoms, 4×4×4 k-mesh, bands at 4 k-points): 8 s on 4 vCPUs (AMD EPYC).", "Our DFT code, r²SCAN DFPT Γ-point phonons, permittivity and Born charges with their ground state (10 atoms, 32 k-points, further k-points of its own for the field's response): 18 s on 16 vCPUs (AMD EPYC).", "pydefect, finite-size charge corrections, 15 runs: 2 to 3 s each on 4 vCPUs, summing to 31 s.", "Its runs, timed or not, include those on the perfect crystal, and the semilocal search for the defect's structures."]}}